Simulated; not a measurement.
{"step": "SiHCl* → SiCl* + H*", "face": "Ti₅Si₃(0001)", "about": "Part of a network of reactions for the thermal atomic layer deposition of Ti5Si3 on itself. The slab was cut from the crystal at rev-vdW-DF2's lattice (a = 7.444, c = 5.105 Å), and is 7.7 Å thick, with its lowest 53% of atoms held and Si and Ti outermost. In rev-vdW-DF2 it had the lowest surface energy of 13 endings of 3 low-index faces that aren't polar, each in its smallest cell, at chemical potentials midway between those of the film's equilibria with its two neighbouring solids. It's a magnet in rev-vdW-DF2, with up to 0.3 μB on an atom, and the learned potentials that proposed its structures take no spin. In rev-vdW-DF2's tests of this slab with Cl, CO and an adatom, a finer k-mesh than the energies' moved an energy of adsorption by up to 0.005 eV (0.2%), and more held layers by 0.08 eV (3.8%), where the percentages are of those energies' mean size. The moments lie in the slab's held underside, and the calculated crystal has none. They vary by a few μB a cell with the method and the k-mesh, at little cost in energy. r²SCAN+rVV10 would make the clean slab a stronger magnet, and 10 meV an atom lower than without spin, but that state isn't used.", "method": "Plane-wave PAW DFT in our DFT code. rev-vdW-DF2 made the structures and vibrations, from starts that learned potentials proposed, and r²SCAN+rVV10, optB88-vdW and RPBE are single points on those structures. optB88-vdW is close kin to rev-vdW-DF2, so their agreement shows little, and RPBE has no dispersion, so it binds large fragments too weakly. A star marks what is adsorbed. Each fragment is alone in its cell on a clean face, where a film that grows is crowded and rough. Energies are electronic, with no zero-point energy unless they say so. The slab is Ti54Si36, with its lowest 48 atoms held, in a cell of 1.44 nm² by 22.5 Å, with a dipole correction. Its k-mesh is 2×2 shifted for structures and 3×3 shifted for energies, which are extrapolated from a Gaussian smearing of 0.2 eV. Each energy had a search for lower electronic states. rev-vdW-DF2's also tested for a magnet, and the other methods have spin only where it found one. Wavenumbers are with the slab held still, so by the reduced mass the stretch of a bond to one of its atoms is too low, by up to about half where that atom is much the lighter. Reactants and products are each at their lowest found, and apart, from runs that aren't among those timed here. Atoms count as bonded within 1.22 times the sum of their covalent radii plus 0.1 Å, and hollows of different stacking aren't told apart.", "search": "The learned potential PET-MAD began 18 scans and 40 guesses with the bonds half made, and refined the lowest, which it also tried at 24 other places. Another learned potential climbed from 32 copies of the lowest tops. DFT tried 2 of the lowest paths, and a lower one may exist. Moves between sites and conformers are taken to be faster than the step. One calculator jumped between all these structures, which is the likely cause of any warning on its trajectory's energy.", "known_errors": ["Against 15 barriers of small molecules on Ru, Rh, Ir and NiAl, derived from measurements (three are those of functionals that match molecular beams, one of them RPBE), the mean absolute error was 0.41 eV (46% of the mean size) in rev-vdW-DF2, 0.50 (55%) in r²SCAN+rVV10, 0.35 (39%) in optB88-vdW and 0.16 (18%) in RPBE. On average rev-vdW-DF2 put the 7 from the gas 0.56 eV (77%) too low, the 5 splittings on the surface 0.29 eV (31%) too low and the 3 recombinations 0.28 eV (22%) too high. In rev-vdW-DF2, 29 differences between them of over 0.2 eV (0.87 on average) were 58% off, and 86% had the right sign. So rev-vdW-DF2 missed our pass mark (0.2 eV and 25%, with differences under 50% off and 85% right in sign). RPBE met it. Trends between faces are barely tested. No measured case had a halogen, a precursor or a large ligand, or was on Mo or a silicide.", "A random 162 steps were searched again on PET-MAD alone, about three times as hard and from another seed. In rev-vdW-DF2 its top was over 0.1 eV lower (about 14% of a typical barrier) in 24, and that much higher in 11. Only 10 of the lower ones were converged saddles that lead to the products, and those were at most 0.5 eV lower.", "As a test of the program alone, VASP made r²SCAN+rVV10 single points on the same structures for 1099 steps of smaller fragments without spin. Its barriers differed from our DFT code's by a mean 0.004 eV (0.6% of their mean size), and by at most 0.03."], "outcome": "The top is a saddle that was converged on DFT's forces, with a negative curvature along its mode. DFT relaxations from its two sides gave the structures before and after it. Those could stop at 0.05 eV/Å, so either may be a shelf and no true minimum.", "top_above_the_reactants_eV": {"rev-vdW-DF2": 0.72, "r²SCAN+rVV10": 0.81, "optB88-vdW": 0.77, "RPBE": 0.79, "range": "0.09 eV, 12% of their mean size (0.09 eV without RPBE)"}, "reaction_energy_eV": {"rev-vdW-DF2": -0.52, "r²SCAN+rVV10": -0.53, "optB88-vdW": -0.5, "RPBE": -0.45, "range": "0.08 eV, 16% of their mean size (0.03 eV without RPBE)", "signs": "agree"}, "rates": {"about": "By transition-state theory, at kT/h over the highest in free energy of the top and the two sides, with no tunnelling, diffusion or count of equivalent paths. Where two fragments meet, a constant is per site, and is to be multiplied by both coverages. The adsorbate's atoms vibrate harmonically on a rigid slab, with imaginary modes and those under 50 cm⁻¹ raised to that, which understates the entropy of what is loosely bound.", "°C": [200, 300, 400], "forward": {"rev-vdW-DF2_zero_point_change_to_the_top_eV": -0.04, "rev-vdW-DF2_prefactor_over_the_top_at_300_°C_per_s": "5.5e+12", "log10_rate_constant_per_s": {"rev-vdW-DF2": [5.5, 6.8, 7.7], "r²SCAN+rVV10": [4.5, 6.0, 7.0], "optB88-vdW": [5.0, 6.4, 7.3], "RPBE": [4.7, 6.2, 7.2], "range": [1.0, 0.8, 0.7], "range_without_RPBE": [1.0, 0.8, 0.7]}}, "backward": {"rev-vdW-DF2_zero_point_change_to_the_top_eV": -0.03, "rev-vdW-DF2_prefactor_over_the_top_at_300_°C_per_s": "2.1e+12", "log10_rate_constant_per_s": {"rev-vdW-DF2": [-0.7, 1.6, 3.2], "r²SCAN+rVV10": [-1.6, 0.8, 2.6], "optB88-vdW": [-0.9, 1.5, 3.1], "RPBE": [-0.6, 1.7, 3.3], "range": [1.0, 0.9, 0.7], "range_without_RPBE": [0.9, 0.8, 0.6]}}}, "in_rev-vdW-DF2": {"apart": {"SiHCl*": "Si to 3 Ti; H to 1 Ti; Cl to 1 Ti", "H*": "H to 3 Ti", "SiCl*": "Si to 1 Si and 3 Ti; Cl to 1 Ti"}, "along_the_path": {"before": {"eV_against_the_top_on_the_structures_mesh": -0.7, "parting_Si1–H2_Å": 1.58, "bonded": "Si to 3 Ti; H to 1 Ti; Cl to 1 Ti"}, "top": {"eV_against_the_top_on_the_structures_mesh": 0.0, "parting_Si1–H2_Å": 2.17, "bonded": "Si to 3 Ti; H to 1 Si and 2 Ti; Cl to 1 Ti"}, "after": {"eV_against_the_top_on_the_structures_mesh": -0.08, "parting_Si1–H2_Å": 2.58, "bonded": "Si to 1 Si and 2 Ti; H to 1 Si and 2 Ti; Cl to 1 Ti"}}, "at_the_top": {"bonds_to_the_slab_Å": {"Si1–Ti(s)": [2.43, 2.68, 2.75], "H2–Si(s)": [1.76], "H2–Ti(s)": [1.88, 2.03], "Cl3–Ti(s)": [2.53]}, "own_bonds_Å": {"Si1–Cl3": 2.23}, "bader_charge_e": -1.29, "bader_charges_e": {"Si1": -0.02, "H2": -0.57, "Cl3": -0.7}, "work_function_eV": {"clean": 4.54, "with_it": 4.68}, "d_band_centre_of_the_bonded_atoms_when_clean_eV": 0.95, "moment_of_the_cell_μB": {"clean": 2.07, "with_it": 0.66}, "largest_move_of_a_slab_atom_Å": 0.25, "wavenumbers_cm-1": "70i 97 116 195 221 372 613 785 1318", "structure_Å": "Si1 0.00 0.00 1.69; H2 -1.85 -0.81 0.88; Cl3 -0.26 -2.07 2.45; Ti(s) -0.48 -1.97 -0.07; Ti(s) -1.90 0.76 -0.15; Ti(s) 1.26 0.91 -0.19; Si(s) -3.03 -1.57 -0.19"}}, "doubts": ["Some of these results are doubtful; see the notes after them."], "notes_on_the_results": {"doubts": ["SiHCl* has no spin in r²SCAN+rVV10, which would make the slab a stronger magnet. Its energy includes rev-vdW-DF2's change with spin less the clean slab's, of -0.01 eV.", "SiHCl* had the program's warning on its electronic state: unconfirmed state.", "H* has no spin in r²SCAN+rVV10, which would make the slab a stronger magnet. Its energy includes rev-vdW-DF2's change with spin less the clean slab's, of -0.03 eV.", "H* had the program's warning on its electronic state: changed order, unconfirmed state.", "SiCl* has no spin in r²SCAN+rVV10, which would make the slab a stronger magnet. Its energy includes rev-vdW-DF2's change with spin less the clean slab's, of -0.01 eV.", "SiCl* had the program's warning on its electronic state: unconfirmed state.", "The top has no spin in r²SCAN+rVV10, which would make the slab a stronger magnet. Its energy includes rev-vdW-DF2's change with spin less the clean slab's, of -0.01 eV.", "The top had the program's warning on its electronic state: unconfirmed state."]}, "run_times": ["a search for a fragment's poses with the learned potential PET-MAD (93 atoms): 302 s on 16 vCPUs (AMD EPYC).", "a search for a step's saddles with the learned potential PET-MAD (93 atoms): 1,295 s on 16 vCPUs (AMD EPYC).", "rev-vdW-DF2 search for a saddle and its ends in our DFT code, with the learned potential PET-MAD choosing the steps (93 atoms): 1,589 s on 16 vCPUs (AMD EPYC).", "rev-vdW-DF2 relaxation of a slab in our DFT code (90 atoms): 360 s on 16 vCPUs (AMD EPYC).", "rev-vdW-DF2 single point on a slab in our DFT code, with a search for lower electronic states, 5 runs (90 to 93 atoms): 93 to 4,023 s each on 16 vCPUs (AMD EPYC, Intel Xeon).", "r²SCAN+rVV10 single point on a slab in our DFT code, with a search for lower electronic states, 2 runs (90 to 93 atoms): 187 to 237 s each on 16 vCPUs (AMD EPYC).", "optB88-vdW single point on a slab in our DFT code, with a search for lower electronic states, 2 runs (90 to 93 atoms): 1,216 to 1,603 s each on 16 vCPUs (AMD EPYC, Intel Xeon).", "RPBE single point on a slab in our DFT code, with a search for lower electronic states, 2 runs (90 to 93 atoms): 799 to 1,929 s each on 16 vCPUs (AMD EPYC, Intel Xeon).", "searches for saddles and their ends with a learned potential, and not DFT (93 atoms): 26 s on one shared H100.", "rev-vdW-DF2 force constants of an adsorbate by finite differences in our DFT code (93 atoms): 777 s on 16 vCPUs (AMD EPYC)."]}